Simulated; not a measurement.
{"formula": "Li2AgMnBr6", "space_group": "P1", "property": "electric field gradients and quadrupole couplings", "method": {"name": "r²SCAN+U+rVV10 (U = 1.7 eV on Mn)", "program": "dft", "known_error": "In our tests on 74 crystals, none a known magnet or with a U, 83 quadrupole couplings lay typically 10% from the measured ones, but small ones can be far off, and in four salts with nearly degenerate d orbitals Fe's Mössbauer splittings were mostly 1.6 to 3 times too large."}, "notes": ["The gradients are for atoms at rest. Vzz is the tensor's principal value of largest size. A coupling is the size of eQVzz/h, for the isotope's tabulated quadrupole moment Q (Stone, IAEA, INDC(NDS)-0833, 2021). A site's number counts its element's sites in the structure's order.", "The gradients are those of the magnetic state, whose order, uneven filling of the orbitals or slight distortion can give a site a gradient or an asymmetry that the structure's symmetry forbids. Where it makes a site's atoms differ, the largest is given. An NQR line leaves out the hyperfine field of that order, which would split it.", "The remaining notes are on the crystal's structure and ground state.", "r²SCAN+U+rVV10 can choose the wrong magnetic order, or give one to a crystal that really has none."], "caution": "Some of these results are doubtful; see the notes after them.", "structure": {"cell": {"a": 6.675, "b": 6.822, "c": 7.226, "alpha": 63.83, "beta": 62.84, "gamma": 59.2}, "sites": [["Li", "1a", 0, 0, 0], ["Li", "1a", 0.4867, 0.4901, 0.5165], ["Ag", "1a", 0.1854, 0.1884, 0.4459], ["Mn", "1a", 0.683, 0.6822, 0.9552], ["Br", "1a", 0.0745, 0.7655, 0.7336], ["Br", "1a", 0.2865, 0.6074, 0.2086], ["Br", "1a", 0.4203, 0.0804, 0.7204], ["Br", "1a", 0.596, 0.9103, 0.2184], ["Br", "1a", 0.7726, 0.4174, 0.7245], ["Br", "1a", 0.9071, 0.2823, 0.2203]], "relaxed_in": "r²SCAN+U+rVV10 (U = 1.7 eV on Mn)", "starting_structure": "a calculated one from the Alexandria database"}, "values": {"sites": {"Li1": {"Vzz_1e21_V_per_m2": 0.01}, "Li2": {"Vzz_1e21_V_per_m2": 0.03}, "Ag": {"Vzz_1e21_V_per_m2": -3.52, "asymmetry": 0.16}, "Mn": {"Vzz_1e21_V_per_m2": -1.47, "asymmetry": 0.29, "isotope": "55Mn", "quadrupole_coupling_size_MHz": 11.7, "highest_NQR_line_MHz": 3.46}, "Br1": {"Vzz_1e21_V_per_m2": 22.0, "asymmetry": 0.49, "Vzz_axis": "towards a neighbouring Mn", "isotope": "79Br", "quadrupole_coupling_size_MHz": 165, "highest_NQR_line_MHz": 85.4}, "Br2": {"Vzz_1e21_V_per_m2": 21.9, "asymmetry": 0.51, "Vzz_axis": "at 12° to its shortest bond (to Mn)", "isotope": "79Br", "quadrupole_coupling_size_MHz": 164, "highest_NQR_line_MHz": 85.4}, "Br3": {"Vzz_1e21_V_per_m2": 27.6, "asymmetry": 0.46, "Vzz_axis": "at 26° to its shortest bond (to Mn)", "isotope": "79Br", "quadrupole_coupling_size_MHz": 206, "highest_NQR_line_MHz": 106}, "Br4": {"Vzz_1e21_V_per_m2": 27.8, "asymmetry": 0.37, "Vzz_axis": "at 28° to its shortest bond (to Mn)", "isotope": "79Br", "quadrupole_coupling_size_MHz": 208, "highest_NQR_line_MHz": 106}, "Br5": {"Vzz_1e21_V_per_m2": 25.4, "asymmetry": 0.41, "Vzz_axis": "at 27° to its shortest bond (to Mn)", "isotope": "79Br", "quadrupole_coupling_size_MHz": 189, "highest_NQR_line_MHz": 97.4}, "Br6": {"Vzz_1e21_V_per_m2": 26.4, "asymmetry": 0.39, "Vzz_axis": "at 17° to its shortest bond (to Ag)", "isotope": "79Br", "quadrupole_coupling_size_MHz": 197, "highest_NQR_line_MHz": 101}}}, "ground_state": {"method": "r²SCAN+U+rVV10", "program": "dft", "energy_above_hull_meV_per_atom": 34, "magnetic_order": "ferromagnetic"}, "notes_on_the_results": {"notes": ["By Löwdin's projections, Br3's p orbital along the axis of Vzz holds 1.71 electrons, and the two across it 1.92 each on average; Br4's p orbital along the axis of Vzz holds 1.71 electrons, and the two across it 1.92 each on average; Br6's p orbital along the axis of Vzz holds 1.72 electrons, and the two across it 1.92 each on average. These counts move charge from anions to cations, so they compare only between sites with like neighbours, and to about 0.03 electron. In our tests such counts followed large changes of a gradient, but not always those of about 10%.", "At Li1, Li2, Ag and Mn, a coarser mesh of k-points may change the gradient by up to a quarter, or by 0.04 × 10²¹ V/m² where it is small.", "At Li1 the asymmetry comes out as 0.22, and 7Li's coupling and highest NQR line as 0.011 and 0.006 MHz. Only Vzz is given as a value, and it shows only that the gradient is near zero, since in a metal so small a one may be mostly the k-mesh's noise.", "At Li2 the asymmetry comes out as 0.35, and 7Li's coupling and highest NQR line as 0.032 and 0.016 MHz. Only Vzz is given as a value, and it shows only that the gradient is near zero, since in a metal so small a one may be mostly the k-mesh's noise.", "The remaining notes are on the crystal's structure and ground state.", "The electrons with a U may settle in several states, and this is the lowest that a search found in this cell.", "The crystal comes out as a metal with its U, which suits insulators: a U favours moments, and an order of charges or orbitals that would open a gap can be missed."]}, "run_times": {"this_property": ["r²SCAN+U+rVV10 single point with electric field gradients, 2 runs (10 atoms, spin-polarised): 4.6 min (900 k-points) and 7.6 min (1,584 k-points) on 16 vCPUs (Intel Xeon).", "r²SCAN+U+rVV10 single point (10 atoms, 384 k-points, spin-polarised): 2.7 min on 16 vCPUs (Intel Xeon).", "Together these used 4.0 vCPU-hours."]}}